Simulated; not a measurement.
{"formula": "ScMg2Rh5P2", "space_group": "P4/mbm", "property": "plasma frequency and Fermi velocity", "method": {"name": "r²SCAN", "program": "The DFT code and BoltzTraP2 26.3.1", "known_error": "In our tests on 28 metals, its plasma frequencies missed the measured ones by 13% in the median and were mostly too high, most of all in the magnets Fe and FeSn, at 1.7 and 2.6 times the measured."}, "notes": ["BoltzTraP2 interpolated the bands from 200 irreducible k-points. The sums over the Fermi surface are at 300 K, without spin–orbit coupling. The plasma frequency is Drude's, unscreened. All electrons are taken to have one mean free path λ, which isn't calculated. Correlations that make electrons heavier are left out."], "structure": {"cell": {"a": 9.48, "c": 3.357}, "sites": [["Sc", "2a", 0, 0, 0], ["Mg", "4g", 0.1732, 0.6732, 0], ["Rh", "2c", 0, 0.5, 0.5], ["Rh", "8j", 0.0727, 0.2168, 0.5], ["P", "4g", 0.3733, 0.8733, 0]], "relaxed_in": "r²SCAN", "starting_structure": "a calculated one from the Alexandria database"}, "values": {"plasma_frequency_eV": 3.76, "rms_fermi_velocity_1e5_m_per_s": 5.07, "resistivity_times_mean_free_path_1e-16_ohm_m2": 19.0, "lowest_plasma_frequency_eV": 1.98, "highest_plasma_frequency_eV": 5.88, "resistivity_times_mean_free_path_along_best_axis_1e-16_ohm_m2": 8.48, "resistivity_times_mean_free_path_along_worst_axis_1e-16_ohm_m2": 50.3}, "ground_state": {"method": "r²SCAN", "program": "dft", "energy_above_hull_meV_per_atom": 93, "magnetic_order": "none"}, "notes_on_the_results": {"notes": ["The plasma frequency is 1.98 eV in the ab plane and 5.88 along c, with a root mean square of 3.76. On their own k-mesh, these sums have 0.32 states per eV and atom at the Fermi level.", "The resistivity times λ is 50.3 × 10⁻¹⁶ Ω m² in the ab plane and 8.48 along c, with a harmonic mean of 19.0."]}, "run_times": {"this_property": ["r²SCAN single point with band energies, 5 runs (20 atoms, 144 k-points): from 14 s (bands at 40 k-points) to 61 s (bands at 320 k-points) on 16 vCPUs (Intel Xeon), summing to 2.8 min.", "BoltzTraP2, band interpolation and Boltzmann transport, 3 runs (20 atoms, 12 bands): from 5 s (40 irreducible k-points) to 6 s (200 irreducible k-points) on 4 vCPUs (AMD EPYC), summing to 16 s.", "Together these used 46 vCPU-minutes."]}}